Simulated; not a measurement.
{"material": "amorphous SiO₂/largely crystalline HfO₂ with an oxide layer of 50% Gd and 50% Ho", "family": "dipole layers between amorphous silica and largely crystalline hafnia", "design": {"dopant": "Ho", "codopant": "Gd", "share": 50}, "added_cations_1e14_per_cm2": {"Gd": 3.63, "Ho": 3.63}, "method": "Learned potentials made this structure. NEP89 quenched the two films, and PET-MAD relaxed them, and then, with every mass set to 25 u, melted the middle of the stack at 5000 K, held it at 3200 K for 4.5 ps, cooled it to 1400 K in 9 ps and then to 100 K, and relaxed it. r²SCAN in VASP at 420 eV (PAW, Γ point, dipole correction) then relaxed it for up to 12 steps, towards 0.12 eV/Å. Atoms tagged 0 stayed where the potentials put them, and those tagged 2 moved as one body. A threshold shift is the vacuum step of a blank, which is the same stack with a layer of HfO₂, less this stack's. The learned potential is poor for open 4f shells, so it melted Y in place of Gd, and only the DFT relaxation tells the two apart. There Gd is trivalent, with its 4f electrons held in the core, so their levels are left out of the gap. The learned potential is poor for open 4f shells, so it melted Y in place of Ho, and only the DFT relaxation tells the two apart. There Ho is trivalent, with its 4f electrons held in the core, so their levels are left out of the gap. Our DFT code has no PAW file of Eu, Gd or Yb with 4f in the core, so VASP calculated these cells. The undoped ones are our DFT code's.", "check_against_measurements": "This method missed its check: for six elements, differences between mean shifts were 0.32 V off, where 0.25 was allowed and predicting no change gives 0.44. That supports a large change's direction, and not its size. The other quantities are unchecked. Measured with Gd alone, in other stacks: about −0.35 V from a cap of unknown dose, though +0.11 V without the gate's silicon overlayer (Caraveo-Frescas et al., Applied Physics Letters, 2012). No measured shift was compared for Ho.", "limits": "There is no silicon channel, gate metal or fixed charge, and the layer was put at the interface by hand. The potentials have no explicit long-range electrostatics. PET-MAD's energies favour large dipoles more than r²SCAN's do, so it probably exaggerates differences between layers. The slab's free faces can set its gap. The melt's height is fixed by an assumed volume for each oxide, which the added thickness mostly repeats.", "note": "This is one small glass. Its step scatters from glass to glass by 0.6 to 1.2 V, depending on the layer, so only the mean of many is a prediction. A state's shares are of its weight inside VASP's PAW spheres, and another division would give other shares.", "caution": "Some of these results are doubtful; see the notes after them.", "zero_of_the_shifts": "The blank only adds HfO₂ to HfO₂, which should shift nothing, yet its vacuum step lies 0.26 ± 0.05 V from that of the stack with no layer, for an unknown cause. So the zero of these shifts is unsure by about that much, and those from the blank were mostly more negative than the measured ones.", "threshold_shift_of_all_cells_V": {"mean": -0.358, "standard_error": 0.07, "cells": 127, "mean_from_the_stack_with_no_layer": -0.099}, "r2SCAN": {"vacuum_step_hafnia_less_silica_eV": -1.594, "slab_gap_eV": 4.297, "highest_filled_state_shares": {"O": 0.95, "Si": 0.01, "Hf": 0.01, "Gd": 0.01, "Ho": 0.02}, "lowest_empty_state_shares": {"O": 0.14, "Si": 0.0, "Hf": 0.82, "Gd": 0.0, "Ho": 0.03}, "threshold_shift_V": 0.318, "largest_force_left_eV_per_angstrom": 0.199, "dopants": {"Gd": {"effective_coordination_number": 5.27, "oxygen_bond_angstrom": 2.266, "share_of_its_oxygens_on_Si": 0.17, "share_of_its_oxygens_on_Hf": 0.72}, "Ho": {"effective_coordination_number": 5.07, "oxygen_bond_angstrom": 2.224, "share_of_its_oxygens_on_Si": 0.4, "share_of_its_oxygens_on_Hf": 0.55}}, "Si_O_Si_bridges": 43, "oxygens_on_one_Si": 10, "O_O_bonds": 0}, "structure_from_the_learned_potentials": {"cell_angstrom": [10.5, 10.5, 29.0], "elements": "O O O O O O Si O Si Si Si O O O O O Si Si Si O O O O O O Si Si Si O O O Si O O O O Si O O O O Si O O O O Si Si O O Si Si O O Si O O O O O Si Si Si Si O O O Si O O O Si O O Hf O O Hf Hf Hf O O O Hf O O O O Hf O O O Hf O O Hf O O O O Hf O Hf O O Hf O O O O O O Hf Hf Hf O Hf Hf O O O Hf Hf O Hf O O O Hf O Hf O O O O O O O O Hf Hf O O Hf O O Gd Gd Ho O O O O O Ho O Ho Ho O Gd Gd O O O", "tags": "01000110010010111010110110011101111010000110111101110000110000011010101022221112112112212212212122211122122221112211111112221112121121212122221111111111111111111111", "positions_angstrom": [[2.609, 7.785, 8.096], [4.966, 10.043, 12.789], [5.663, 5.964, 8.313], [4.306, 8.141, 6.148], [8.296, 1.01, 5.984], [9.2, 8.261, 11.166], [9.14, 4.155, 11.194], [8.242, 5.737, 7.308], [5.286, 4.387, 8.246], [6.449, 3.276, 12.642], [10.488, 8.053, 6.262], [6.395, 3.799, 7.237], [6.449, 4.27, 13.956], [2.153, 3.563, 5.528], [5.27, 3.8, 9.702], [1.255, 9.781, 9.246], [1.39, 4.261, 11.802], [8.825, 5.439, 5.821], [1.308, 8.197, 8.938], [3.838, 4.085, 7.585], [0.9, 7.889, 13.093], [1.956, 5.724, 12.216], [0.274, 1.742, 5.817], [5.423, 0.782, 10.49], [5.479, 7.757, 14.167], [6.728, 1.001, 6.314], [0.624, 3.317, 6.062], [4.33, 8.768, 13.563], [7.677, 7.066, 9.54], [9.717, 0.285, 10.649], [6.477, 1.127, 7.942], [5.157, 0.637, 8.798], [1.556, 4.212, 10.126], [3.7, 9.162, 15.045], [3.83, 1.478, 8.682], [6.797, 8.0, 7.332], [0.52, 3.345, 9.17], [1.538, 8.068, 5.744], [9.853, 0.628, 8.012], [2.889, 5.972, 6.072], [6.051, 10.086, 5.89], [1.944, 7.329, 11.973], [1.049, 1.846, 9.535], [4.785, 4.361, 5.168], [1.583, 10.449, 13.628], [10.38, 3.84, 12.215], [0.454, 9.343, 13.749], [0.191, 0.468, 9.371], [9.567, 6.902, 5.524], [9.514, 3.505, 9.744], [8.959, 9.763, 11.655], [8.226, 6.974, 11.028], [9.976, 4.324, 5.492], [4.895, 9.647, 8.212], [7.15, 6.618, 8.125], [6.222, 2.207, 5.331], [6.578, 1.642, 12.854], [1.512, 7.56, 10.435], [7.487, 4.775, 5.058], [0.604, 3.731, 7.616], [3.409, 4.463, 6.05], [5.507, 8.925, 6.894], [6.265, 3.812, 5.617], [6.078, 0.38, 11.949], [3.368, 7.943, 12.512], [0.049, 7.833, 7.913], [9.265, 5.74, 11.052], [2.859, 7.511, 6.512], [8.713, 6.994, 14.305], [9.984, 9.557, 5.912], [7.374, 9.991, 11.655], [9.77, 0.587, 6.405], [8.872, 3.605, 21.927], [1.879, 8.856, 21.934], [7.123, 10.269, 22.413], [3.623, 1.21, 23.942], [3.748, 6.758, 16.454], [5.22, 3.49, 19.788], [1.822, 8.7, 19.742], [5.374, 2.357, 23.515], [0.117, 7.514, 20.032], [3.608, 2.236, 20.312], [3.628, 8.901, 23.893], [1.971, 3.453, 19.812], [2.918, 2.19, 15.372], [1.876, 6.134, 22.125], [7.125, 6.46, 23.937], [0.118, 10.033, 20.243], [7.124, 5.019, 22.411], [1.875, 3.606, 21.93], [3.591, 4.812, 20.254], [5.378, 3.603, 21.928], [3.624, 10.269, 22.416], [7.06, 9.99, 20.087], [8.874, 8.854, 21.931], [5.346, 8.183, 16.351], [0.126, 6.46, 23.939], [5.373, 0.882, 22.127], [7.125, 1.211, 23.937], [8.862, 7.234, 18.215], [6.978, 6.313, 14.047], [0.045, 6.19, 16.477], [8.874, 2.357, 23.512], [3.626, 3.652, 23.887], [3.574, 7.53, 19.956], [1.877, 7.605, 23.517], [1.875, 0.884, 22.126], [0.124, 1.212, 23.94], [3.626, 6.458, 23.938], [5.398, 7.324, 18.237], [8.606, 1.816, 18.657], [1.859, 4.814, 18.204], [0.125, 10.271, 22.415], [3.625, 5.019, 22.411], [10.46, 0.752, 18.451], [2.44, 2.318, 18.108], [3.59, 6.17, 18.414], [0.11, 6.095, 18.501], [9.083, 4.624, 18.247], [5.5, 1.882, 18.581], [7.108, 7.423, 20.079], [5.375, 7.606, 23.513], [1.875, 2.357, 23.515], [0.124, 8.902, 23.89], [5.386, 8.594, 19.836], [3.621, 10.022, 20.314], [9.103, 9.764, 18.097], [8.874, 0.881, 22.125], [3.693, 0.87, 18.806], [5.373, 8.854, 21.928], [9.053, 3.412, 19.786], [0.193, 4.759, 20.269], [5.375, 6.131, 22.122], [7.121, 4.304, 20.144], [7.122, 8.902, 23.887], [5.12, 4.724, 18.224], [7.125, 3.653, 23.889], [4.949, 9.792, 18.033], [0.122, 3.653, 23.886], [0.124, 5.021, 22.412], [8.875, 7.606, 23.516], [8.876, 6.133, 22.125], [0.313, 2.257, 19.792], [8.836, 8.568, 19.813], [2.212, 4.854, 14.984], [2.389, 3.15, 12.345], [1.759, 6.92, 15.541], [8.869, 8.063, 16.16], [3.67, 2.696, 10.414], [9.536, 9.872, 13.164], [6.989, 9.386, 16.322], [7.053, 6.758, 12.086], [0.349, 1.434, 16.594], [1.917, 10.197, 18.222], [7.062, 0.368, 18.004], [1.794, 7.392, 18.126], [1.402, 3.423, 16.435], [2.059, 0.247, 15.692], [0.377, 8.955, 15.355], [3.687, 3.642, 14.055], [7.104, 5.867, 18.356], [7.713, 3.664, 11.702], [6.801, 6.677, 16.152], [4.915, 3.376, 12.183]]}, "structure_after_r2SCAN": {"cell_angstrom": [10.5, 10.5, 29.0], "elements": "O O O O O O Si O Si Si Si O O O O O Si Si Si O O O O O O Si Si Si O O O Si O O O O Si O O O O Si O O O O Si Si O O Si Si O O Si O O O O O Si Si Si Si O O O Si O O O Si O O Hf O O Hf Hf Hf O O O Hf O O O O Hf O O O Hf O O Hf O O O O Hf O Hf O O Hf O O O O O O Hf Hf Hf O Hf Hf O O O Hf Hf O Hf O O O Hf O Hf O O O O O O O O Hf Hf O O Hf O O Gd Gd Ho O O O O O Ho O Ho Ho O Gd Gd O O O", "tags": "01000110010010111010110110011101111010000110111101110000110000011010101022221112112112212212212122211122122221112211111112221112121121212122221111111111111111111111", "positions_angstrom": [[2.609, 7.785, 8.096], [4.956, 9.931, 12.718], [5.663, 5.964, 8.313], [4.306, 8.141, 6.148], [8.296, 1.01, 5.984], [9.203, 8.168, 11.216], [9.145, 4.054, 11.173], [8.242, 5.737, 7.308], [5.286, 4.387, 8.246], [6.498, 3.117, 12.637], [10.488, 8.053, 6.262], [6.395, 3.799, 7.237], [6.509, 4.135, 13.929], [2.153, 3.563, 5.528], [5.29, 3.8, 9.704], [1.249, 9.748, 9.276], [1.397, 4.202, 11.808], [8.825, 5.439, 5.821], [1.302, 8.173, 8.933], [3.838, 4.085, 7.585], [0.862, 7.878, 13.022], [1.883, 5.686, 12.254], [0.274, 1.742, 5.817], [5.445, 0.762, 10.478], [5.447, 7.62, 14.067], [6.728, 1.001, 6.314], [0.624, 3.317, 6.062], [4.32, 8.655, 13.483], [7.718, 7.069, 9.518], [9.696, 0.215, 10.631], [6.477, 1.127, 7.942], [5.162, 0.631, 8.799], [1.565, 4.18, 10.131], [3.697, 9.049, 14.968], [3.833, 1.476, 8.702], [6.797, 8.0, 7.332], [0.536, 3.316, 9.163], [1.538, 8.068, 5.744], [9.853, 0.628, 8.012], [2.889, 5.972, 6.072], [6.051, 10.086, 5.89], [1.896, 7.275, 11.925], [1.05, 1.813, 9.54], [4.785, 4.361, 5.168], [1.556, 10.414, 13.6], [10.392, 3.739, 12.185], [0.418, 9.315, 13.704], [0.186, 0.442, 9.371], [9.567, 6.902, 5.524], [9.52, 3.448, 9.712], [8.94, 9.688, 11.632], [8.217, 6.897, 11.018], [9.976, 4.324, 5.492], [4.895, 9.647, 8.212], [7.15, 6.618, 8.125], [6.222, 2.207, 5.331], [6.614, 1.489, 12.885], [1.468, 7.462, 10.39], [7.487, 4.775, 5.058], [0.604, 3.731, 7.616], [3.409, 4.463, 6.05], [5.507, 8.925, 6.894], [6.265, 3.812, 5.617], [6.08, 0.283, 11.916], [3.333, 7.869, 12.438], [0.049, 7.833, 7.913], [9.228, 5.642, 11.055], [2.859, 7.511, 6.512], [8.684, 6.865, 14.171], [9.984, 9.557, 5.912], [7.351, 9.877, 11.582], [9.77, 0.587, 6.405], [8.822, 3.409, 21.777], [1.829, 8.66, 21.784], [7.072, 10.074, 22.262], [3.572, 1.014, 23.791], [3.706, 6.598, 16.326], [5.163, 3.309, 19.652], [1.779, 8.516, 19.614], [5.324, 2.161, 23.365], [0.073, 7.349, 19.893], [3.557, 2.061, 20.199], [3.578, 8.705, 23.742], [1.927, 3.283, 19.683], [2.902, 2.021, 15.324], [1.826, 5.938, 21.974], [7.075, 6.265, 23.787], [0.071, 9.859, 20.113], [7.074, 4.824, 22.261], [1.825, 3.41, 21.78], [3.535, 4.635, 20.11], [5.327, 3.407, 21.778], [3.574, 10.073, 22.266], [7.006, 9.807, 19.951], [8.824, 8.658, 21.781], [5.29, 8.034, 16.251], [0.076, 6.264, 23.789], [5.323, 0.686, 21.977], [7.075, 1.015, 23.787], [8.827, 7.062, 18.11], [6.957, 6.188, 13.956], [-0.018, 6.081, 16.364], [8.823, 2.162, 23.362], [3.576, 3.456, 23.736], [3.525, 7.352, 19.824], [1.826, 7.409, 23.367], [1.825, 0.688, 21.976], [0.074, 1.016, 23.789], [3.576, 6.263, 23.787], [5.33, 7.143, 18.113], [8.55, 1.632, 18.553], [1.8, 4.637, 18.069], [0.074, 10.075, 22.265], [3.575, 4.824, 22.261], [10.396, 0.57, 18.348], [2.425, 2.154, 18.0], [3.54, 6.0, 18.284], [0.067, 5.93, 18.374], [9.08, 4.432, 18.101], [5.454, 1.697, 18.479], [7.053, 7.255, 19.936], [5.325, 7.41, 23.363], [1.824, 2.161, 23.365], [0.074, 8.706, 23.74], [5.332, 8.416, 19.702], [3.576, 9.835, 20.188], [9.037, 9.599, 17.989], [8.824, 0.685, 21.974], [3.65, 0.699, 18.709], [5.323, 8.658, 21.778], [9.013, 3.236, 19.643], [0.146, 4.584, 20.135], [5.325, 5.936, 21.972], [7.071, 4.107, 19.986], [7.072, 8.707, 23.737], [5.038, 4.531, 18.086], [7.074, 3.458, 23.739], [4.89, 9.618, 17.929], [0.072, 3.457, 23.736], [0.074, 4.825, 22.262], [8.825, 7.41, 23.366], [8.825, 5.937, 21.975], [0.271, 2.1, 19.627], [8.782, 8.389, 19.682], [2.174, 4.665, 14.945], [2.443, 3.13, 12.334], [1.705, 6.77, 15.381], [8.839, 7.95, 16.052], [3.709, 2.695, 10.413], [9.491, 9.85, 13.149], [6.912, 9.229, 16.233], [6.99, 6.644, 12.009], [0.333, 1.259, 16.51], [1.871, 10.033, 18.126], [7.004, 0.205, 17.895], [1.759, 7.207, 18.011], [1.357, 3.227, 16.355], [2.056, 0.095, 15.659], [0.357, 8.877, 15.293], [3.759, 3.518, 14.089], [7.06, 5.681, 18.195], [7.75, 3.488, 11.686], [6.746, 6.53, 16.024], [4.968, 3.206, 12.167]]}, "notes_on_the_results": {"known_limit": "Where our DFT code holds a lanthanide's 4f shell in the core, it uses pslibrary's PAW files with an added f projector. That projector was set by agreement with VASP, so a repeat in VASP isn't wholly independent. "}, "run_times": ["melt and quench of 2 cells with the learned potential PET-MAD, 64 runs (164 atoms): 2,110 to 5,670 s each on 4 vCPUs (AMD EPYC, Intel Xeon).", "r²SCAN relaxation in VASP, 128 runs (164 atoms): 1,532 to 10,243 s each on 16 vCPUs (AMD EPYC, Intel Xeon).", "HSE06 single point in VASP, 4 runs (164 atoms): 1,679 to 2,540 s each on 16 vCPUs (AMD EPYC, Intel Xeon)."]}